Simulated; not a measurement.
{"formula": "CuZn2GaSe4", "space_group": "I-42m", "property": "point defect", "of": {"defect": "Cu on Zn's site"}, "method": {"name": "r²SCAN supercell at one k-point, searched from several starting structures in PBEsol, corrected for its size, and set against HSE06's band edges", "program": "VASP 6.6.1, with our DFT code for the band edges and the permittivity, and pydefect 0.10.1 for the correction", "known_error": "This sort of defect wasn't checked systematically, but donors' levels deeper than 0.1 eV were 0.4 eV from measured ones on average, and anion vacancies' 0.6 eV; formation energies were 0.5 eV off for Schottky and Frenkel pairs, nearly all in halides, and a like calculation of neutral oxygen vacancies was 0.8 eV off."}, "notes": ["Charges from +1 to −3 were calculated, in a supercell of 48 atoms whose images lie 10.5 Å apart. There, at one mean-value k-point, away from Γ, VASP relaxed 15 defect structures with PBEsol, and then, with r²SCAN, the best at each charge that the defect held. A relaxation stops, often at its first step in the second functional, once it is predicted to gain under 4 meV more in the first or 8 meV in the second, and that gain is counted. One that runs out of steps may have up to 50 meV left. The size correction (after Kumagai and Oba) uses a static permittivity of 10.3 to 10.5 by axis.", "Where Cu has a partly filled d or f shell, its levels are less sure, since r²SCAN misplaces such a shell.", "Each charge's spin was chosen at a k-point that splits degenerate levels, and in PBEsol unless another came close there, so a higher one may be the true one. Only the nearest neighbours are listed, so longer bonds may be left out.", "The remaining notes are on the crystal's structure and ground state.", "r²SCAN puts Cu's and Ag's filled d levels too high, so such a compound's gap is typically 0.6 to 1.1 eV too narrow, and can close."], "caution": "Some of these results are doubtful; see the notes after them.", "values": {"host_band_gap_eV": 1.8, "stable_charges": [-1], "further_charges_may_be_stable": true, "transition_levels": [], "formation_energy_with_fermi_level_at_valence_band_top_eV": {"-1": 0.89}, "formation_energy_with_fermi_level_in_mid_gap_eV": -0.01, "growth_for_these_energies": {"favours_the_defect": "most", "chemical_potentials_from_elements_at_0_K_eV": {"Cu": -0.48, "Zn": -1.7}, "in_equilibrium_with": ["solid ZnSe from the Materials Project", "solid CuGaSe₂ from the Materials Project", "solid Cu₂GaSe₃ from OQMD"]}, "opposite_growth": {"chemical_potentials_from_elements_at_0_K_eV": {"Cu": 0.0, "Zn": -0.81}, "in_equilibrium_with": ["elemental Cu", "solid CuGaSe₂ from the Materials Project", "solid ZnGa₂Se₄ from the Materials Project"], "adds_to_formation_energy_eV": 0.42}}, "structure": {"cell": {"a": 5.641, "c": 11.197}, "sites": [["Cu", "2a", 0, 0, 0], ["Zn", "4d", 0, 0.5, 0.25], ["Ga", "2b", 0, 0, 0.5], ["Se", "8i", 0.2492, 0.2492, 0.1226]], "relaxed_in": "r²SCAN", "starting_structure": "a calculated one from the Materials Project"}, "ground_state": {"method": "r²SCAN", "program": "our DFT code", "energy_above_hull_meV_per_atom": 4, "magnetic_order": "none"}, "notes_on_the_results": {"notes": ["Aligned by the mean electrostatic potential, HSE06's valence-band top lies 0.55 eV below r²SCAN's, and its conduction-band bottom 0.22 eV above r²SCAN's, whose gap is 1.04 eV with the supercell's settings. Unless it is said below, a deep level stays put while those edges move, so its depth changes by that edge's shift.", "At a charge of +1 the hole has a wide orbital made of the band's own states, so that hole's energy is counted from the valence-band top, and moves with it from r²SCAN to HSE06.", "At a charge of −1, it has 4 Se at 2.39 Å, where Zn had 4 Se at 2.45 Å. At a charge of +1, with two unpaired electrons and 45% of the atoms' spin on five Cu, it has 4 Se at 2.39 Å, where Zn had 4 Se at 2.45 Å.", "These energies put the crystal 4 meV per atom above its competing phases of other formulas, which is within the functional's error, so it is taken as level with them, which narrows the chemical potentials' range or fixes them.", "At a charge of +1 the defect can capture an electron from the conduction-band bottom, which frees 1.47 eV. Its luminescence isn't settled, since its level (+1/0) turns on whether one of its orbitals moves with a band edge, which is in doubt, so these numbers are only for information. The atoms then move, by 1.1 amu^½ Å in mass-weighted distance, and give 0.07 eV to phonons, so the emission peaks at 1.41 eV. Of that relaxation, 0.05 eV is the correction for the cell's size, mostly for the ions' polarisation beyond it. The motion and its forces are only those within the cell. They relax too little within the cell for the phonons' energy to be told from noise, but by a classical estimate the band is 0.14 eV wide at half its height at 300 K. As it came, that energy is 21 meV, for a Huang–Rhys factor of 3.2, which is only for information. The two states' parabolas cross 7.5 eV up, which is the classical barrier to capture without light. Any error in HSE06's gap passes into these energies. This capture is at the level (+1/0), 0.33 eV above the valence-band top and 1.47 eV below the conduction-band bottom. That isn't among the levels above, since the state at a charge of 0 misses being stable by 0.06 eV where it comes nearest. In that state, with one unpaired electron and 34% of the atoms' spin on three Cu, it has 4 Se at 2.41 Å, where Zn had 4 Se at 2.45 Å.", "The energy at a charge of +1 turns on whether one of its orbitals shifts with a band edge from r²SCAN to HSE06, so neither that nor its levels are settled. Whether a charge more positive than −1 is stable isn't known, since that turns on an energy that this method can't give.", "These numbers aren't settled, and are only for information. With the Fermi level at the valence-band top, the formation energy came out at 0.36 eV at a charge of +1 and 0.69 eV at 0. Counted from the valence-band top, the runs put the level (+1/−1) at 0.27 eV.", "With the Fermi level less than 0.91 eV below the conduction-band bottom its energy is below zero, so it would form until it had pushed the Fermi level back."]}, "run_times": {"this_property": ["Our DFT code, r²SCAN single point (8 atoms, 75 k-points): 8 s on 4 vCPUs (Intel Xeon 6975P-C).", "Our DFT code, HSE06 single point (8 atoms, 75 k-points): 33 s on 16 vCPUs (AMD EPYC).", "Our DFT code, r²SCAN single point with band energies (8 atoms, 5×5×5 k-mesh, bands at 4 k-points): 11 s on 4 vCPUs (AMD EPYC).", "Our DFT code, r²SCAN DFPT Γ-point phonons, permittivity and Born charges with their ground state (8 atoms, 147 k-points, 8×8×8 k-mesh for the density and further k-points of its own for the field's response): 67 s on 16 vCPUs (AMD EPYC).", "pydefect, finite-size charge corrections, 17 runs: 2 to 3 s each on 4 vCPUs (AMD EPYC), summing to 35 s.", "Its runs, timed or not, include those on the perfect crystal, and any on an element, but not those behind its hull of competing phases."]}}